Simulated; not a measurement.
{"formula": "In2S3", "space_group": "C2/m", "property": "refractive index and optical absorption", "method": {"name": "r²SCAN by independent particles, moved to HSE06's gap, without excitons, local fields, phonons or spin–orbit coupling", "program": "dft", "known_error": "In our tests on 54 crystals with direct gaps over 1.2 eV, it missed the refractive index measured below the gap by 3% on average, while Abbe numbers were about a quarter too high, and absorption near the edge was often only half the measured."}, "notes": ["The onsets share the error of HSE06's gap. In our tests on 150 semiconductors to which it gave 1 to 4 eV, HSE06 missed the measured gap by 0.3 eV on average, and was up to about 1 eV too narrow in ionic ones.", "Coordinates of k are in the reciprocal axes of the conventional cell.", "The remaining notes are on the crystal's structure and ground state.", "The gap in r²SCAN is typically 20 to 30% too narrow, by our tests."], "caution": "Some of these results are doubtful; see the notes after them.", "values": {"refractive_index_at_long_wavelengths": 2.64, "electronic_permittivity": 6.95, "refractive_index_at_589_nm": 2.92, "refractive_index_at_589_nm_by_polarisation": {"at 46° from c": 2.87, "along b": 2.94, "at 26° from a": 2.95}, "birefringence_at_long_wavelengths": 0.058, "birefringence_at_589_nm": 0.076, "abbe_number": null, "onset_of_direct_absorption_at_1_per_μm_eV": 2.0, "onset_above_band_gap_eV": 0.2, "onset_of_direct_absorption_at_10_per_μm_eV": 2.86, "direct_absorption_at_589_nm_per_μm": 1.7, "efficiency_of_an_ideal_solar_cell_0.5_μm_thick_by_direct_absorption_percent": 20.2}, "measured": ["Measured on In2S3 (I41/amd): electronic permittivity 6.5.", "Measured on In2S3 (β, I41/amd): electronic permittivity 6.5 (300 K, n-type).", "Measured on In2S3 (γ, P-3m1): refractive index 3.06 (300 K, As-doped).", "Measured on In2S3 (γ, P-3m1): refractive index 2.84 (300 K, Sb-doped)."], "structure": {"cell": {"a": 6.575, "b": 11.39, "c": 6.594, "beta": 109.81}, "sites": [["In", "2a", 0, 0, 0], ["In", "2d", 0, 0.5, 0.5], ["In", "4g", 0, 0.3419, 0], ["S", "4i", 0.2615, 0, 0.7434], ["S", "8j", 0.2478, 0.3397, 0.7711]], "relaxed_in": "r²SCAN", "starting_structure": "a calculated one from the Alexandria database"}, "ground_state": {"method": "r²SCAN", "program": "dft", "energy_above_hull_meV_per_atom": 32, "magnetic_order": "none"}, "notes_on_the_results": {"notes": ["Every transition is moved up by 0.47 eV, which makes the least direct gap 1.86 eV, as in HSE06. The band gap in HSE06 is 1.80 eV, and without phonons nothing is absorbed between the two.", "The transition across r²SCAN's least direct gap, at a point near k = (0.63, 0, −0.58), is weak: its Kane energy 2|p|²/m is 0.11 eV, as a mean over polarisations. The first transition at that point whose mean Kane energy is 1 eV or more lies 1.71 eV higher.", "Some polarisation reaches 1 per μm at 1.92 eV, and at 2.18 eV all of them do, a spread of 0.26 eV. The first polarisation lies along b and the last at 5° from c, 90° apart.", "Up to 9 eV, the mean ε₂, smoothed by 0.1 eV, has peaks of 10 at 5.5 eV and 10 at 6.3 eV.", "Light of 589 nm lies above the direct gap, so the index there is the real part of a complex one, which we haven't tested and which can change fast with the wavelength. The mean index rises by 0.1737 from 656 to 486 nm, for an Abbe number of 11.1, which doesn't count, since the crystal absorbs at or near those wavelengths.", "Sunlight (AM1.5G) offers 19.7 mA/cm² above the band gap of 1.80 eV, of which a film 500 nm thick on a mirror, with no reflection at its front, absorbs 14.7 by direct transitions. With only the radiative loss of a perfect absorber with that gap, a film's efficiency would be 20.2%.", "The remaining notes are on the crystal's structure and ground state.", "The crystal lies 32 meV per atom above another structure of this formula, a measured one (COD 4000813) in space group I4_1/amd."]}, "run_times": {"this_property": ["HSE06 single point with band energies (10 atoms, 4×4×4 k-mesh, bands at 3 k-points): 18 s on 16 vCPUs (AMD EPYC).", "r²SCAN single point with independent-particle optics (10 atoms, 80 k-points, 88 bands, k·p interpolation between the k-points): 40 s on 4 vCPUs (AMD EPYC).", "r²SCAN single point with independent-particle optics (10 atoms, 80 k-points, 1 k-point for the optics, 16 empty bands): 15 s on 4 vCPUs (AMD EPYC).", "Together these used 8.5 vCPU-minutes."]}}